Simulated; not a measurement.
{"formula": "Sc2AuSi2", "space_group": "P4/mbm", "property": "relaxed structure and formation energy", "method": {"name": "r²SCAN", "program": "our DFT code", "known_error": "On alloys and other crystals with few anions or none in our tests, it missed measured formation enthalpies by 0.05 eV per atom and volumes by 1.5% on average. Its competing phases and elements may have used any of our builds. Put on one zero, their energies agreed within 0.13 meV per atom in nine of ten, but about one magnetic run in fifty ended in another state."}, "notes": ["A learned potential took the relaxation's first steps, and DFT finished it. No distortion of lower symmetry was looked for, except any that an order of spins or orbitals brings, so the crystal may be unstable against one.", "The values with spin–orbit coupling rest on a further run, with no atom moved. All the others leave it out. In our tests on six compounds, our DFT code and VASP differed by 0.01 eV per atom on average in the coupling's effect on the formation energy.", "The hull is built from a list of measured and predicted phases of these elements, in the same method. Most of those were relaxed by a learned potential and then loosely by DFT, which in a few left the potential's cell as it was.", "In our tests the cohesive energies of 22 transition metals missed by 0.4 eV per atom on average, and a compound carries its elements' errors in proportion.", "The states at the Fermi level are averaged over about 0.1 eV.", "The formation energy is relative to hcp Sc (ferromagnetic in r²SCAN, unlike the real metal; the moments lower that metal by about 40 meV per Sc atom), fcc Au and diamond Si.", "Our list of phases has no other structure of this formula, so none was compared."], "structure": {"cell": {"a": 6.532, "c": 4.084}, "sites": [["Sc", "4g", 0.1718, 0.6718, 0], ["Au", "2b", 0, 0, 0.5], ["Si", "4h", 0.3728, 0.8728, 0.5]], "relaxed_in": "r²SCAN", "before_relaxation": {"source": "a calculated one from the Alexandria database", "space_group": "P4/mbm", "cell": {"a": 6.592, "c": 4.056}, "sites": [["Sc", "4g", 0.1723, 0.6723, 0], ["Au", "2b", 0, 0, 0.5], ["Si", "4h", 0.3733, 0.8733, 0.5]]}}, "values": {"formation_energy_eV_per_atom": -0.82, "energy_above_hull_meV_per_atom": 11, "cohesive_energy_eV_per_atom": 4.98, "band_gap_eV": 0.0, "states_at_fermi_level_per_eV_per_atom": 0.47, "unenhanced_sommerfeld_coefficient_mJ_per_K2_per_mol_of_atoms": 1.12, "density_g_per_cm3": 6.54, "volume_Å3_per_atom": 17.43, "magnetic_order": "none", "formation_energy_with_spin_orbit_eV_per_atom": -0.836, "band_gap_with_spin_orbit_eV": 0.0, "states_at_fermi_level_with_spin_orbit_per_eV_per_atom": 0.47, "dimensions_of_bonding": 3, "is_polar": false, "nearest_neighbours_Å": {"Si–Si": 2.35, "Au–Si": 2.57, "Sc–Si": 2.76}, "neighbours": {"Sc": "6 Si (2 at 2.76 and 4 at 2.84 Å), 4 Au at 3.17 Å and 5 Sc (1 at 3.17 and 4 at 3.42 Å)", "Au": "4 Si at 2.57 Å and 8 Sc at 3.17 Å [cuboctahedron]", "Si": "1 Si at 2.35 Å, 2 Au at 2.57 Å and 6 Sc (2 at 2.76 and 4 at 2.84 Å)"}, "lowest_mixture_of_other_formulas": [{"formula": "ScAuSi", "space_group": "P-6m2", "share_of_atoms": 0.6, "formation_energy_eV_per_atom": -0.805, "structure_is_from": "the Materials Project"}, {"formula": "ScSi", "space_group": "Cmcm", "share_of_atoms": 0.4, "formation_energy_eV_per_atom": -0.87, "structure_is_from": "the Materials Project"}], "energy_above_that_mixture_meV_per_atom": 11}, "notes_on_the_results": {"notes": ["The relaxed crystal is itself among the listed phases, one from OQMD.", "No lower state came from starting with parallel or opposed spins."]}, "run_times": {"relaxation_and_ground_state": ["The learned potential PET-MAD, first guess at the structure, which DFT may not use (10 atoms): 14 s on 4 vCPUs (AMD EPYC).", "Our DFT code, r²SCAN single point, 11 runs: from 8 s (10 atoms, 192 k-points, light settings) to 27 s (20 atoms, 96 k-points, spin-polarised, light settings) on 4 vCPUs (AMD EPYC), summing to 3.1 min.", "Our DFT code, r²SCAN single point (20 atoms, 96 k-points, spin-polarised, light settings): 15 s on 16 vCPUs (AMD EPYC).", "Our DFT code, r²SCAN relaxation (10 atoms, 216 k-points, 5 steps): 19 s on 4 vCPUs (AMD EPYC).", "Our DFT code, r²SCAN single point with band energies (10 atoms, 250 k-points, bands at 138 k-points): 8 s on 16 vCPUs (AMD EPYC).", "Our DFT code, r²SCAN single point with density of states (10 atoms, 175 k-points, 1,400-point k-mesh for the density of states): 9 s on 16 vCPUs (AMD EPYC).", "Our DFT code, r²SCAN+SOC single point with density of states (10 atoms, 175 k-points, 1,400-point k-mesh for the density of states): 27 s on 16 vCPUs (AMD EPYC).", "Together these used 30 vCPU-minutes."]}}